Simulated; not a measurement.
{"formula": "SrCu2SiSe4", "space_group": "I222", "property": "band gap under pressure", "method": {"name": "r²SCAN, from cells of slightly less and more volume with the shape and atoms relaxed, at 0 K", "program": "dft", "known_error": "In our tests of r²SCAN on nine mostly stiff crystals without moments, the gap's dE/d ln V was on average 1.0 eV from the measured one and its dE/dP 7 meV per GPa, though a soft crystal's error per GPa can be many times that."}, "notes": ["The remaining notes are on the crystal's structure and ground state.", "r²SCAN puts Cu's and Ag's filled d levels too high, so such a compound's gap is typically 0.6 to 1.1 eV too narrow, and can close."], "caution": "Some of these results are doubtful; see the notes after them.", "structure": {"cell": {"a": 6.501, "b": 7.235, "c": 8.02}, "sites": [["Sr", "2a", 0, 0, 0], ["Cu", "4j", 0, 0.5, 0.1636], ["Si", "2c", 0, 0, 0.5], ["Se", "8k", 0.2045, 0.1816, 0.6646]], "relaxed_in": "r²SCAN", "starting_structure": "a calculated one, made by putting other elements into a structure from the Materials Project or the Crystallography Open Database and relaxing it with the learned potential PET-OMat"}, "values": {"gap_slope_with_pressure_meV_per_GPa": -132, "gap_slope_with_log_volume_eV": 4.07, "least_direct_gap_slope_with_log_volume_eV": 4.07, "hydrostatic_bulk_modulus_GPa": 30.8}, "ground_state": {"method": "r²SCAN", "program": "dft", "energy_above_hull_meV_per_atom": 45, "band_gap_eV": 0.65, "magnetic_order": "none"}, "notes_on_the_results": {"notes": ["With 2% less and more volume (steps of 0.02 in ln V), and the shape and atoms relaxed, the pressure changes by +0.65 and −0.58 GPa, which is a bulk modulus of 30.8 GPa. Each 1% of volume changes a by 0.02%, b by 0.66% and c by 0.32%.", "The r²SCAN gap changes by −81 meV when squeezed and by +82 meV when stretched, so dE/d ln V is 4.07 eV and dE/dP is −132.4 meV per GPa.", "The gap stays direct, so the least direct gap has nearly the same slope.", "Its elastic constants didn't settle whether the structure is mechanically stable, and these results are for it with its symmetry kept.", "The remaining notes are on the crystal's structure and ground state.", "Another structure of this formula, one from our own calculations in space group Ama2, lies 42 meV per atom below the crystal."]}, "run_times": {"this_property": ["r²SCAN relaxation in a fixed cell, 6 runs (8 atoms, 6×6×6 k-mesh): from 9 s (1 step) to 21 s (5 steps) on 16 vCPUs (AMD EPYC), summing to 93 s.", "r²SCAN single point with band energies, 3 runs (8 atoms, 5×5×5 k-mesh): from 19 s (bands at 37 k-points) to 20 s (bands at 43 k-points) on 4 vCPUs (AMD EPYC), summing to 58 s.", "Together these used 29 vCPU-minutes."]}}